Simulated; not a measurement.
{"material": "amorphous SiO₂/largely crystalline HfO₂ with an oxide layer of 50% Eu and 50% Nb", "family": "dipole layers between amorphous silica and largely crystalline hafnia", "design": {"dopant": "Eu", "codopant": "Nb", "share": 50}, "added_cations_1e14_per_cm2": {"Eu": 3.63, "Nb": 3.63}, "method": "Learned potentials made this structure. NEP89 quenched the two films, and PET-MAD relaxed them, and then, with every mass set to 25 u, melted the middle of the stack at 5000 K, held it at 3200 K for 4.5 ps, cooled it to 1400 K in 9 ps and then to 100 K, and relaxed it. r²SCAN in VASP at 420 eV (PAW, Γ point, dipole correction) then relaxed it for up to 12 steps, towards 0.12 eV/Å. Atoms tagged 0 stayed where the potentials put them, and those tagged 2 moved as one body. A threshold shift is the vacuum step of a blank, which is the same stack with a layer of HfO₂, less this stack's. The learned potential is poor for open 4f shells, so it melted Y in place of Eu, and only the DFT relaxation tells the two apart. There Eu is trivalent, with its 4f electrons held in the core, so their levels are left out of the gap. Our DFT code has no PAW file of Eu, Gd or Yb with 4f in the core, so VASP calculated these cells. The undoped ones are our DFT code's.", "check_against_measurements": "This method missed its check: for six elements, differences between mean shifts were 0.32 V off, where 0.25 was allowed and predicting no change gives 0.44. That supports a large change's direction, and not its size. The other quantities are unchecked. No measured shift was compared for Eu. No measured shift was compared for Nb.", "limits": "There is no silicon channel, gate metal or fixed charge, and the layer was put at the interface by hand. The potentials have no explicit long-range electrostatics. PET-MAD's energies favour large dipoles more than r²SCAN's do, so it probably exaggerates differences between layers. The slab's free faces can set its gap. The melt's height is fixed by an assumed volume for each oxide, which the added thickness mostly repeats.", "note": "This is one small glass. Its step scatters from glass to glass by 0.6 to 1.2 V, depending on the layer, so only the mean of many is a prediction. A state's shares are of its weight inside VASP's PAW spheres, and another division would give other shares.", "zero_of_the_shifts": "The blank only adds HfO₂ to HfO₂, which should shift nothing, yet its vacuum step lies 0.26 ± 0.05 V from that of the stack with no layer, for an unknown cause. So the zero of these shifts is unsure by about that much, and those from the blank were mostly more negative than the measured ones. This layer's mean shift is negative from the blank and positive from the stack with no layer, so the calculation doesn't show which way it moves a threshold.", "threshold_shift_of_all_cells_V": {"mean": -0.213, "standard_error": 0.067, "cells": 127, "mean_from_the_stack_with_no_layer": 0.052}, "r2SCAN": {"vacuum_step_hafnia_less_silica_eV": -2.075, "slab_gap_eV": 3.067, "highest_filled_state_shares": {"Si": 0.01, "O": 0.92, "Hf": 0.0, "Nb": 0.0, "Eu": 0.06}, "lowest_empty_state_shares": {"Si": 0.01, "O": 0.16, "Hf": 0.03, "Nb": 0.78, "Eu": 0.02}, "threshold_shift_V": -0.008, "largest_force_left_eV_per_angstrom": 0.183, "dopants": {"Eu": {"effective_coordination_number": 5.24, "oxygen_bond_angstrom": 2.286, "share_of_its_oxygens_on_Si": 0.11, "share_of_its_oxygens_on_Hf": 0.61}, "Nb": {"effective_coordination_number": 4.85, "oxygen_bond_angstrom": 1.954, "share_of_its_oxygens_on_Si": 0.2, "share_of_its_oxygens_on_Hf": 0.55}}, "Si_O_Si_bridges": 44, "oxygens_on_one_Si": 8, "O_O_bonds": 0}, "structure_from_the_learned_potentials": {"cell_angstrom": [10.5, 10.5, 30.0], "elements": "Si Si Si O O Si O Si O O O O O Si O Si O Si O O O Si O O Si O O O O O Si Si Si O Si Si O Si O O O O Si O Si O O O O O Si Si O O O Si Si O O O Si O O Si O O O O O O O O Hf O O O Hf O O O O O O O O O O O Hf Hf O O O O Hf O Hf Hf Hf Hf Hf O O O O Hf O Hf O Hf Hf O O O O Hf O O Hf O Hf Hf Hf O O Hf Hf O Hf Hf O O O O Hf O O O O O O O O O O Nb Nb Eu O O O O O Nb O Eu O O O O O O O Eu Nb O O Eu", "tags": "100000100111101010100010000011111100110000011010001111111110111101101000122212212212222111111221112121211212122211211122211221112212212111221221111111111111111111111111", "positions_angstrom": [[4.353, 5.147, 11.834], [4.351, 6.326, 9.065], [2.448, 8.462, 8.216], [2.838, 4.144, 6.376], [7.627, 9.33, 5.518], [5.653, 1.527, 7.965], [5.268, 0.607, 9.216], [7.677, 0.293, 6.212], [6.146, 0.677, 6.646], [0.31, 5.059, 12.963], [7.639, 7.323, 12.616], [3.898, 6.172, 10.617], [5.07, 4.239, 15.434], [7.079, 5.138, 6.318], [8.054, 9.867, 11.829], [1.261, 4.443, 6.626], [2.053, 4.097, 10.455], [0.442, 7.311, 6.566], [3.922, 10.076, 11.287], [1.574, 8.473, 6.832], [0.241, 3.421, 5.824], [9.214, 2.897, 6.141], [8.34, 4.753, 12.321], [8.537, 1.519, 5.482], [8.112, 7.9, 6.148], [5.745, 7.101, 8.906], [7.882, 7.853, 7.769], [10.353, 6.924, 8.017], [10.013, 3.92, 10.529], [0.113, 0.145, 11.673], [0.107, 7.595, 9.509], [9.313, 10.15, 10.841], [7.44, 5.97, 11.752], [0.452, 6.235, 10.309], [7.291, 6.694, 8.758], [4.309, 4.074, 7.054], [3.559, 10.383, 14.038], [7.335, 8.889, 12.888], [3.362, 9.729, 8.564], [4.557, 2.524, 7.367], [8.149, 4.062, 5.757], [8.451, 0.153, 7.63], [8.473, 1.536, 8.499], [9.559, 8.692, 10.107], [3.824, 0.214, 9.797], [7.405, 5.312, 7.91], [1.456, 8.464, 9.477], [3.285, 7.091, 8.13], [7.002, 2.208, 8.568], [9.685, 7.836, 5.714], [4.637, 10.356, 12.758], [9.789, 4.061, 12.138], [7.89, 6.39, 10.223], [1.529, 6.245, 15.214], [9.938, 2.549, 12.698], [0.588, 1.389, 12.608], [2.843, 2.804, 10.981], [8.985, 0.949, 9.917], [1.965, 2.09, 12.133], [4.376, 4.826, 8.489], [0.248, 5.467, 14.547], [5.946, 5.446, 11.896], [4.204, 3.542, 11.468], [0.729, 4.704, 9.807], [0.984, 4.418, 8.245], [3.013, 1.63, 9.864], [5.446, 2.748, 18.529], [9.368, 2.627, 7.739], [6.967, 6.871, 16.235], [7.318, 6.586, 5.584], [1.026, 5.926, 5.988], [5.529, 4.662, 6.129], [1.048, 9.875, 20.277], [3.819, 6.383, 22.696], [6.307, 1.137, 24.455], [3.82, 9.883, 22.698], [6.273, 2.791, 20.378], [6.349, 6.384, 22.498], [1.102, 6.379, 22.519], [3.699, 7.723, 16.748], [6.306, 4.635, 24.452], [3.507, 1.129, 24.516], [4.974, 1.186, 20.767], [8.746, 8.131, 24.518], [1.061, 4.63, 24.475], [6.306, 8.14, 24.448], [9.076, 2.876, 22.704], [1.596, 9.171, 15.996], [6.162, 9.855, 20.362], [10.029, 2.536, 16.312], [5.119, 8.209, 20.896], [8.089, 3.383, 19.741], [5.979, 10.42, 15.442], [6.348, 9.89, 22.494], [2.358, 6.38, 24.099], [7.819, 9.314, 16.956], [9.503, 4.685, 18.94], [1.864, 7.428, 17.08], [10.194, 1.128, 22.998], [9.109, 1.454, 19.439], [7.599, 9.881, 24.083], [0.472, 6.14, 18.67], [1.103, 9.881, 22.518], [5.235, 10.087, 18.594], [2.506, 4.572, 20.601], [2.358, 2.879, 24.098], [2.925, 5.167, 17.209], [10.191, 4.628, 23.001], [9.85, 10.036, 19.209], [7.599, 6.381, 24.085], [2.358, 9.88, 24.099], [9.076, 9.879, 22.702], [10.488, 7.985, 20.837], [2.37, 0.838, 19.87], [6.351, 2.879, 22.496], [1.497, 2.817, 20.321], [5.379, 1.261, 12.877], [8.083, 9.104, 14.37], [7.599, 2.878, 24.084], [3.506, 8.13, 24.515], [4.938, 4.633, 22.979], [3.184, 4.663, 15.078], [1.43, 6.305, 20.436], [1.103, 2.875, 22.516], [3.822, 2.882, 22.7], [9.367, 8.036, 19.007], [3.991, 1.264, 18.59], [0.002, 4.659, 20.83], [4.936, 8.134, 22.977], [4.939, 1.133, 22.978], [8.843, 4.146, 17.128], [1.062, 8.132, 24.476], [8.745, 4.628, 24.516], [5.736, 9.121, 12.94], [10.192, 8.131, 23.001], [5.275, 4.543, 20.802], [0.045, 1.247, 20.91], [7.481, 0.975, 20.416], [1.063, 1.132, 24.476], [8.749, 1.127, 24.517], [0.114, 2.872, 18.813], [9.076, 6.38, 22.706], [3.505, 4.632, 24.514], [7.552, 8.561, 19.764], [2.88, 2.782, 14.893], [2.107, 0.335, 15.443], [7.679, 0.571, 15.982], [4.898, 1.912, 14.855], [9.045, 1.355, 15.003], [1.047, 1.352, 16.661], [9.879, 7.754, 17.05], [3.605, 5.379, 13.239], [0.286, 4.036, 15.298], [3.75, 4.882, 18.864], [3.674, 0.77, 16.694], [6.354, 6.523, 20.243], [0.907, 0.724, 14.039], [2.934, 3.026, 18.838], [6.748, 2.238, 16.085], [8.32, 6.246, 19.26], [1.546, 8.548, 18.882], [3.174, 6.578, 19.444], [5.497, 5.532, 18.4], [6.606, 4.32, 16.88], [8.484, 7.745, 15.738], [9.424, 6.395, 14.777], [8.682, 1.357, 17.526], [5.47, 8.81, 16.779]]}, "structure_after_r2SCAN": {"cell_angstrom": [10.5, 10.5, 30.0], "elements": "Si Si Si O O Si O Si O O O O O Si O Si O Si O O O Si O O Si O O O O O Si Si Si O Si Si O Si O O O O Si O Si O O O O O Si Si O O O Si Si O O O Si O O Si O O O O O O O O Hf O O O Hf O O O O O O O O O O O Hf Hf O O O O Hf O Hf Hf Hf Hf Hf O O O O Hf O Hf O Hf Hf O O O O Hf O O Hf O Hf Hf Hf O O Hf Hf O Hf Hf O O O O Hf O O O O O O O O O O Nb Nb Eu O O O O O Nb O Eu O O O O O O O Eu Nb O O Eu", "tags": "100000100111101010100010000011111100110000011010001111111110111101101000122212212212222111111221112121211212122211211122211221112212212111221221111111111111111111111111", "positions_angstrom": [[4.325, 5.12, 11.834], [4.351, 6.326, 9.065], [2.448, 8.462, 8.216], [2.838, 4.144, 6.376], [7.627, 9.33, 5.518], [5.653, 1.527, 7.965], [5.294, 0.584, 9.209], [7.677, 0.293, 6.212], [6.146, 0.677, 6.646], [0.256, 4.997, 12.931], [7.75, 7.244, 12.628], [3.905, 6.158, 10.624], [5.018, 4.187, 15.283], [7.079, 5.138, 6.318], [8.078, 9.831, 11.741], [1.261, 4.443, 6.626], [2.044, 4.064, 10.46], [0.442, 7.311, 6.566], [3.933, 9.92, 11.213], [1.574, 8.473, 6.832], [0.241, 3.421, 5.824], [9.214, 2.897, 6.141], [8.284, 4.639, 12.296], [8.537, 1.519, 5.482], [8.112, 7.9, 6.148], [5.745, 7.101, 8.906], [7.882, 7.853, 7.769], [10.353, 6.924, 8.017], [9.989, 3.902, 10.485], [0.158, 0.094, 11.617], [0.128, 7.572, 9.506], [9.348, 10.133, 10.78], [7.426, 5.909, 11.76], [0.455, 6.214, 10.315], [7.291, 6.694, 8.758], [4.309, 4.074, 7.054], [3.72, 10.238, 13.959], [7.437, 8.824, 12.812], [3.362, 9.729, 8.564], [4.557, 2.524, 7.367], [8.149, 4.062, 5.757], [8.451, 0.153, 7.63], [8.473, 1.536, 8.499], [9.567, 8.675, 10.052], [3.852, 0.177, 9.782], [7.405, 5.312, 7.91], [1.476, 8.438, 9.491], [3.285, 7.091, 8.13], [7.002, 2.208, 8.568], [9.685, 7.836, 5.714], [4.722, 10.216, 12.629], [9.758, 3.994, 12.091], [7.851, 6.348, 10.235], [1.55, 6.208, 15.141], [9.966, 2.48, 12.628], [0.636, 1.338, 12.548], [2.874, 2.783, 10.95], [9.019, 0.955, 9.903], [2.012, 2.064, 12.112], [4.376, 4.826, 8.489], [0.287, 5.376, 14.521], [5.909, 5.47, 12.007], [4.246, 3.523, 11.407], [0.729, 4.687, 9.802], [0.984, 4.418, 8.245], [3.042, 1.59, 9.863], [5.499, 2.497, 18.474], [9.368, 2.627, 7.739], [6.964, 6.864, 16.025], [7.318, 6.586, 5.584], [1.026, 5.926, 5.988], [5.529, 4.662, 6.129], [1.176, 9.666, 20.166], [3.985, 6.166, 22.57], [6.472, 0.92, 24.329], [3.985, 9.666, 22.571], [6.406, 2.578, 20.247], [6.515, 6.167, 22.372], [1.268, 6.162, 22.393], [3.758, 7.489, 16.606], [6.472, 4.418, 24.326], [3.673, 0.912, 24.39], [5.118, 0.962, 20.673], [8.912, 7.914, 24.392], [1.227, 4.413, 24.349], [6.472, 7.923, 24.322], [9.242, 2.659, 22.577], [1.718, 9.12, 15.917], [6.311, 9.642, 20.246], [10.255, 2.464, 16.32], [5.235, 8.044, 20.802], [8.233, 3.181, 19.669], [6.192, 10.487, 15.103], [6.514, 9.673, 22.368], [2.524, 6.164, 23.972], [7.804, 9.287, 16.788], [9.599, 4.502, 18.886], [1.916, 7.389, 16.915], [10.36, 0.911, 22.872], [9.242, 1.243, 19.324], [7.765, 9.664, 23.957], [0.53, 6.02, 18.618], [1.269, 9.664, 22.391], [5.334, 9.856, 18.519], [2.609, 4.31, 20.448], [2.524, 2.662, 23.972], [2.914, 4.897, 17.105], [10.357, 4.411, 22.875], [9.98, 9.826, 19.105], [7.765, 6.164, 23.959], [2.524, 9.664, 23.973], [9.241, 9.662, 22.575], [10.654, 7.783, 20.738], [2.5, 0.621, 19.816], [6.517, 2.662, 22.369], [1.61, 2.575, 20.196], [5.422, 1.148, 12.588], [8.28, 9.11, 14.231], [7.765, 2.661, 23.958], [3.672, 7.914, 24.388], [5.103, 4.416, 22.853], [3.081, 4.441, 15.036], [1.595, 6.077, 20.319], [1.269, 2.658, 22.39], [3.988, 2.665, 22.573], [9.512, 7.807, 18.959], [4.117, 1.026, 18.543], [0.14, 4.459, 20.725], [5.102, 7.917, 22.851], [5.104, 0.916, 22.852], [9.07, 4.026, 17.032], [1.228, 7.915, 24.349], [8.911, 4.411, 24.39], [5.829, 8.995, 12.849], [10.358, 7.914, 22.874], [5.396, 4.297, 20.699], [0.17, 1.045, 20.794], [7.597, 0.768, 20.24], [1.228, 0.915, 24.349], [8.914, 0.91, 24.391], [0.22, 2.689, 18.697], [9.242, 6.163, 22.58], [3.671, 4.415, 24.387], [7.717, 8.368, 19.701], [2.967, 2.49, 14.885], [2.274, 0.317, 15.336], [7.862, 0.587, 15.797], [5.102, 1.923, 14.589], [9.303, 1.394, 14.915], [1.258, 1.267, 16.662], [9.955, 7.732, 16.985], [3.483, 5.217, 13.208], [0.611, 3.927, 15.227], [3.853, 4.576, 18.704], [3.928, 0.474, 16.618], [6.388, 6.314, 20.052], [1.005, 0.642, 13.957], [2.984, 2.738, 18.682], [6.962, 2.299, 15.904], [8.387, 6.056, 19.033], [1.728, 8.368, 18.796], [3.375, 6.312, 19.394], [5.616, 5.229, 18.208], [6.804, 4.498, 16.502], [8.54, 7.75, 15.652], [9.407, 6.176, 14.849], [8.854, 1.237, 17.418], [5.344, 8.936, 16.474]]}, "run_times": ["melt and quench of 2 cells with the learned potential PET-MAD, 64 runs (168 atoms): 2,501 to 6,194 s each on 4 vCPUs (AMD EPYC, Intel Xeon).", "r²SCAN relaxation in VASP, 128 runs (168 atoms): 1,434 to 18,487 s each on 16 vCPUs (AMD EPYC, Intel Xeon).", "HSE06 single point in VASP, 4 runs (168 atoms): 1,682 to 2,807 s each on 16 vCPUs (AMD EPYC, Intel Xeon)."]}